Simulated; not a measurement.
{"formula": "Sr3Ga4", "space_group": "Immm", "property": "optical response and colour of a metal", "method": {"name": "r²SCAN", "program": "dft", "known_error": "In our tests on 21 metals, its reflectance near 633 nm missed the measured one by 4 percentage points in the median, but by 19 to 28 in copper, TiN and AuAl₂, and in an earlier test by 38 in VN."}, "notes": ["The spectrum is that of independent particles, without local fields or spin–orbit coupling. The free electrons' damping isn't calculated, but taken as 0.1 eV. The transitions between bands are smeared by 0.1 eV, and their lifetimes, which would smooth peaks and dips, are left out.", "A reflectance is a flat surface's at normal incidence, and the colour is that of its mirror reflection in daylight. They and ε are means over polarisations. The film is free-standing and has that mean ε, and the sunlight is AM1.5G. The sphere is far smaller than the wavelength, and a value for a range is a mean over photon energy. The dip is the lowest clear local minimum from 390 to 750 nm, and its place is only rough.", "The lowest plasmon is taken as the first energy at which ε₁ rises through zero with an ε₂ under 2, or under 5 if that zero is sharp. The strongest peak of energy loss can lie far higher. Over 8 eV ε₁ often grazes zero, so the plasmon can be many eV wide, and another zero could have counted. Its energy hasn't been tested against measurement."], "structure": {"cell": {"a": 4.363, "b": 4.769, "c": 19.4}, "sites": [["Sr", "2a", 0, 0, 0], ["Sr", "4j", 0.5, 0, 0.1827], ["Ga", "4i", 0, 0, 0.4352], ["Ga", "4j", 0.5, 0, 0.3677]], "relaxed_in": "r²SCAN", "starting_structure": "a calculated one from the Alexandria database"}, "values": {"unscreened_plasma_energy_of_free_electrons_eV": 2.74, "least_unscreened_plasma_energy_over_polarisations_eV": 2.02, "polarisation_of_plasmon_and_onset": "along a", "lowest_plasmon_eV": 11.08, "interband_onset_eV": null, "reflectance_percent": {"450 nm": 43, "550 nm": 46, "633 nm": 50, "650 nm": 51}, "permittivity_at_633_nm": {"ε1": -1.3, "ε2": 15}, "dip_in_reflectance": {"wavelength_nm": 490, "reflectance_percent": 40}, "interband_ε2": {"0.5 eV": 23, "0.75 eV": 24, "1 eV": 16, "1.25 eV": 15, "1.5 eV": 18, "2 eV": 14, "3 eV": 9.9, "5 eV": 5.9}, "plasmonic_quality_−ε1/ε2_at_633_nm": 0.09, "colour_CIELAB": {"L*": 74, "a*": 3, "b*": 4, "C*": 5}, "sunlight_absorbed_by_an_opaque_piece_percent": 53, "daylight_through_a_10_nm_film_percent": 35, "width_of_hyperbolic_range_eV": 0.0, "absorption_of_a_small_sphere_in_water_um2_per_um3": {"400 to 700 nm": 19, "700 to 1350 nm": 6.2}, "mean_interband_ε2_from_800_to_2500_nm": 19}, "ground_state": {"method": "r²SCAN", "program": "dft", "energy_above_hull_meV_per_atom": 13, "magnetic_order": "none"}, "notes_on_the_results": {"notes": ["The free electrons' plasma energy is 2.74 eV (3.3 along a, 2.8 along b and 2.0 along c). The plasmon is given for light polarised along a, where the crystal conducts best. That polarisation's ε₁ first rises through zero at 0.69 eV, but with an ε₂ of 29 that is too damped to count as a plasmon. The lowest zero that is sharp, or has little loss, is the plasmon at 11.08 eV.", "Up to 8 eV, the mean ε₂ of the transitions between bands has a local peak of 19 at 1.7 eV. For light polarised along a, the ε₂ of the transitions between bands is already over 1 at 0.3 eV, the lowest energy that is looked at, so no onset is given. A clear window, in which it stays under 1 just above the plasmon, is looked for only where the plasmon lies under 5 eV.", "At 633 nm, by axis, ε is −5.3 + 17i along a, 4.4 + 9.7i along b and −3.2 + 19i along c. Depending on the polarisation, it reflects 58% along a, 36% along b and 56% along c, a contrast of 22 points.", "The absorption of a small sphere of it in water has no strong, clear peak between 0.5 and 5 eV, but rises to 86 μm² per μm³ by 5 eV. The sphere's plasmon needs ε₁ near −3.5 and a small ε₂.", "From 1.72 eV to 5.02 eV, ε₁ is negative for one polarisation and positive for another, and that is the widest of several such stretches. But to count as hyperbolic it has to be larger in size than ε₂ in both, and no such range is 0.05 eV wide. Within that stretch it comes nearest at 3.26 eV, where ε is −5.0 + 11i along a, 3.5 + 7.4i along b and −1.7 + 7.3i along c."]}, "run_times": {"this_property": ["r²SCAN single point with independent-particle optics (7 atoms, 320 k-points, 71 empty bands): 18 min on 4 vCPUs (Intel Xeon 6975P-C)."]}}